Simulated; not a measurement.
{"formula": "CsMn(CN)3", "space_group": "Fm-3m", "property": "magnetic ground state among collinear orders", "method": {"name": "r²SCAN", "program": "dft", "known_error": "On metals of V to Ni other than oxides and halides in our tests, it told rightly whether a magnet has a net moment or is an antiferromagnet in 82 of 96, made strong magnets' net moments 14% too large on average, and gave moments to 13 of 22 that have no magnetic order. Its competing phases and elements may have used any of our builds. Put on one zero, their energies agreed within 0.13 meV per atom in nine of ten, but about one magnetic run in fifty ended in another state."}, "notes": ["The moments are spins alone, and a site's is that within a sphere whose radius is about 0.4 of its atom's shortest bond.", "A label such as Mn1 counts that element's sites, in the structure's order.", "Without a U, r²SCAN can turn an insulating salt or complex with moments into a metal.", "r²SCAN can give a metal moments that are too large, or that the real one lacks, and can choose the wrong order."], "caution": "Some of these results are doubtful; see the notes after them.", "values": {"magnetic_order": "ferromagnetic", "kind_of_order_is_decided_in_this_method": true, "net_moment_μB_per_formula_unit": 1.0, "magnetisation_T": 0.092, "site_moments_μB": {"Mn1": 0.58, "Mn2": 1.36}, "spin_polarisation_at_fermi_level_percent": -100, "whole_band_gap_of_the_insulating_spin_eV": 2.65, "list_of_orders_from_another_structure_or_filling": [{"order": "parallel spins", "energy_meV_per_magnetic_atom": 0}, {"order": "spins opposed in 1/3 of the Mn1–Mn2 pairs at 5.03 Å and 2/3 of the Mn2–Mn2 pairs at 7.11 Å", "energy_meV_per_magnetic_atom": 11.3}, {"order": "spins opposed in 2/3 of the Mn2–Mn2 pairs at 7.11 Å (3.0 μB on only half of the Mn)", "energy_meV_per_magnetic_atom": 327}]}, "structure": {"cell": {"a": 10.053}, "sites": [["Cs", "8c", 0.25, 0.25, 0.25], ["Mn", "4a", 0, 0, 0], ["Mn", "4b", 0.5, 0.5, 0.5], ["C", "24e", 0.1902, 0, 0], ["N", "24e", 0.3071, 0, 0]], "relaxed_in": "r²SCAN", "starting_structure": "a measured one from the Crystallography Open Database"}, "ground_state": {"method": "r²SCAN", "program": "dft", "energy_above_hull_meV_per_atom": 95}, "notes_on_the_results": {"notes": ["By their coarse meshes of k-points, the list's energies can be several meV off.", "The runs in the list of orders had another structure, spin state or filling of the orbitals than the ground state, so their energies don't measure the coupling of its spins.", "The polarisation is averaged over about 0.1 eV, and is negative since it favours the minority spin.", "Its volume ends 15% smaller than in the measured structure from which it began, which is beyond the usual error.", "An atom of Mn has a shortest bond of 1.94 Å, against 2.19 in the starting structure. So it may have ended in a lower spin state than the real crystal's, and then the structure, moments and gap aren't the real one's.", "This is the lowest state found from 18 collinear starts. The list's distances and energies, per Mn, are from rougher runs with fewer k-points, on one structure close to the final one. With the two compared states relaxed and with the full k-points, the best other state (spins opposed in 2/3 of the Mn2–Mn2 pairs at 7.11 Å) lies 16.0 meV per Mn higher. The list leaves out further states, from +328 up.", "Parallel spins gain 31 meV per Mn on leaving the crystal's symmetry, under which the electrons share a degenerate level's orbitals equally. That comes from filling some of those orbitals rather than others, together with the distortion, and mostly from the filling if the atoms hardly move.", "It is a half-metal, with its gap in the majority spin."]}}